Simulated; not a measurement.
{"formula": "LiMgVO4", "space_group": "Cmcm", "property": "relaxed structure and ground state", "method": {"name": "r²SCAN+D4", "program": "dft", "in_general": "The crystal is relaxed with density functional theory in a plane-wave PAW code, using r²SCAN+D4, with spin. That is r²SCAN, a meta-GGA functional, with the D4 correction for dispersion forces. DFT starts from a learned potential's guess (PET-MAD or PET-OMat) where that lies near the starting structure, and from the starting structure too where the guess goes far. A few collinear magnetic orders are tried wherever a moment survives, and the relaxation keeps the starting symmetry unless such an order lowers it. All this is at 0 K, for perfectly ordered crystals, without zero-point energy, spin–orbit coupling or a Hubbard U. D4 adds an attraction between pairs of atoms, whose strength goes by their elements, their numbers of neighbours and their estimated charges, and a term for triples. For many elements the pairs' strength can change abruptly with the number of neighbours, which put steps of up to 40 meV per atom in the energies of their measured crystals as we scaled the cells. Such steps turned up with Be, Na, Mg, K, Ca, Cr, Mn, Fe, Co, Ni, Rb, Sr, Tc, Ru, Pd, In, Sn, Cs, Ba, Eu, Re, Os, Tl and Pb, though seldom with some of them. Smaller ones, of up to about 7 meV per atom, also turned up with some of the other elements, most often Mo and W."}, "notes": ["The dispersion term of r²SCAN+D4 can change abruptly with an atom's number of neighbours. As we scaled measured crystals' cells, this put steps of up to 29 meV per atom in the energies of some with Mg. We didn't check this crystal or its elements' references for such a step. One could make its cell and energy wrong."], "values": {"volume_Å3_per_atom": 10.6, "density_g_per_cm3": 3.27, "formation_energy_eV_per_atom": -2.773, "band_gap_eV": 3.79, "least_direct_gap_eV": 3.95, "magnetic_order": "none"}, "structure": {"cell": {"a": 5.608, "b": 8.546, "c": 6.195}, "sites": [["Li", "4c", 0, 0.3376, 0.25], ["Mg", "4a", 0, 0, 0], ["V", "4c", 0, 0.6454, 0.25], ["O", "8f", 0, 0.241, 0.5291], ["O", "8g", 0.2448, 0.5193, 0.25]], "relaxed_in": "r²SCAN+D4", "starting_structure": "a measured one from the Crystallography Open Database", "before_relaxation": {"space_group": "Cmcm", "cell": {"a": 5.628, "b": 8.612, "c": 6.238}, "sites": [["Li", "4c", 0, 0.3359, 0.25], ["Mg", "4a", 0, 0, 0], ["V", "4c", 0, 0.649, 0.25], ["O", "8f", 0, 0.2416, 0.5314], ["O", "8g", 0.2474, 0.5191, 0.25]]}}, "measured": ["Measured at 293 K: a = 5.628 Å, b = 8.612 Å and c = 6.238 Å (European Journal of Solid State and Inorganic Chemistry 25, 609, 1988; COD 4030193). The relaxed volume is 1.8% smaller. In the measured cell, the relaxed fractional coordinates put every atom within 0.04 Å of its measured place."], "notes_on_the_results": {"notes": ["Relaxed LiMgVO₄: space group Cmcm, 14 atoms in the primitive cell, 10.60 Å³ per atom, 3.27 g/cm³", "Neighbours: Li has 4 O (2 at 1.92 and 2 at 2.07 Å) [LiO₄, with angles of 83, 109 and 129°]. Mg has 6 O (2 at 2.07 and 4 at 2.12 Å) [MgO₆ octahedron, angles 85 to 95°]. V has 4 O (2 at 1.68 and 2 at 1.75 Å) [VO₄ tetrahedron, angles 104 to 111°]. O1 has 1 V at 1.68 Å, 1 Li at 1.92 Å and 1 Mg at 2.07 Å. O2 has 1 V at 1.75 Å, 1 Li at 2.07 Å and 2 Mg at 2.12 Å. The shortest Li–V distance is 2.63 Å, Mg–Mg 3.10 Å, Li–Mg 3.27 Å, Mg–V 3.40 Å and V–V 3.97 Å.", "Formation energy: −2.773 eV per atom, from bcc Li (space group Im-3m), hcp Mg (space group P6_3/mmc), bcc V (space group Im-3m) and O₂ molecules.", "Magnetism: no moments survive from a start with parallel spins.", "Band gap (r²SCAN+D4): 3.79 eV, indirect, from the zone-boundary point k = (0, 1, 0) to Γ. The least direct gap is 3.95 eV, at the zone-boundary point k = (0, 1, 0). Here k is in the reciprocal axes of the conventional cell."]}, "run_times": {"this_calculation": ["r²SCAN+D4 single point, 2 runs (14 atoms): 8 s (60 k-points, spin-polarised) and 10 s (288 k-points) on 4 vCPUs (AMD EPYC).", "r²SCAN+D4 relaxation (14 atoms, 60 k-points, 7 steps): 10 s on 4 vCPUs (AMD EPYC).", "r²SCAN+D4 single point with band energies, 2 runs (14 atoms, 60 k-points): 4 s (bands at 8 k-points) and 7 s (bands at 91 k-points) on 4 vCPUs (AMD EPYC).", "Together these used 2.6 vCPU-minutes."]}}